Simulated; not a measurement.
{"formula": "Li8IrO6", "space_group": "R-3", "property": "a calculation that gave no result", "of": {"calculation": "magnetocrystalline anisotropy", "settings": {"functional": "r2SCAN", "self-consistent": false}}, "method": {"name": "magnetocrystalline anisotropy, for the crystal as relaxed in r²SCAN", "program": "dft"}, "notes": ["The remaining notes are on the crystal's structure and ground state.", "The ground state's two gaps alone don't show whether spin–orbit coupling has inverted the bands.", "The magnetic orders were compared without spin–orbit coupling, which is strong on Ir, and can change which is lowest.", "r²SCAN can choose the wrong magnetic order, or give one to a crystal that really has none."], "caution": "The crystal's structure or ground state is in some doubt; see the notes after the results.", "structure": {"cell": {"a": 5.387, "c": 14.914}, "sites": [["Li", "6c", 0, 0, 0.3415], ["Li", "18f", 0.0159, 0.3676, 0.8827], ["Ir", "3a", 0, 0, 0], ["O", "18f", 0.0106, 0.3158, 0.0801]], "relaxed_in": "r²SCAN", "starting_structure": "a calculated one from the Materials Project"}, "ground_state": {"method": "r²SCAN", "program": "dft", "energy_above_hull_meV_per_atom": 13, "magnetic_order": "antiferromagnetic"}, "notes_on_the_results": {"notes": ["The anisotropy is not settled, since second variation couldn't be solved, and self-consistent runs alone aren't made for an order of so low a symmetry. The finest k-mesh has 75 points, with a smearing of 0.05 eV.", "The remaining notes are on the crystal's structure and ground state.", "Without a U, the gap in r²SCAN of a compound with moments on an open d shell can be several times too narrow.", "Spin–orbit coupling takes the ground state's largest spin moment from 0.50 to 0.17 μB."]}, "run_times": {"this_calculation": ["r²SCAN single point with force-theorem magnetic anisotropy, stopped by an error (30 atoms, 75 k-points, spin-polarised): 41 s on 16 vCPUs (AMD EPYC).", "r²SCAN single point (30 atoms, 75 k-points, spin-polarised): 22 s on 16 vCPUs (AMD EPYC).", "pymatgen, Ewald sums of magnetic dipoles: 1 s on 4 vCPUs (Intel Xeon).", "Together these used 17 vCPU-minutes."]}}